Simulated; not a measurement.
{"formula": "Zr2AuGe2", "space_group": "P4/mbm", "property": "electric field gradients and quadrupole couplings", "method": {"name": "r²SCAN", "program": "dft", "known_error": "These runs use's own PAW data, which differ from the ground state's."}, "notes": ["The gradients are for atoms at rest. Vzz is the tensor's principal value of largest size. A coupling is the size of eQVzz/h, for the isotope's tabulated quadrupole moment Q (Stone, IAEA, INDC(NDS)-0833, 2021).", "Spin–orbit coupling is left out, which can move the gradients at and beside Au. In our tests it moved some heavy elements' by next to nothing, and Bi's in Bi₂Se₃ by over half."], "caution": "Some of these results are doubtful; see the notes after them.", "values": {"sites": {"Zr": {"Vzz_1e21_V_per_m2": 3.23, "asymmetry": 0.69, "isotope": "91Zr", "quadrupole_coupling_size_MHz": 13.7, "highest_NQR_line_MHz": 3.83}, "Au": {"Vzz_1e21_V_per_m2": -8.29, "asymmetry": 0.0, "Vzz_axis": "along c", "isotope": "197Au", "quadrupole_coupling_size_MHz": 110, "highest_NQR_line_MHz": 54.8}, "Ge": {"Vzz_1e21_V_per_m2": -11.1, "asymmetry": 0.1, "isotope": "73Ge", "quadrupole_coupling_size_MHz": 52.8, "highest_NQR_line_MHz": 8.8}}}, "structure": {"cell": {"a": 6.861, "c": 3.91}, "sites": [["Zr", "4g", 0.1783, 0.6783, 0], ["Au", "2b", 0, 0, 0.5], ["Ge", "4h", 0.3733, 0.8733, 0.5]], "relaxed_in": "r²SCAN", "starting_structure": "a calculated one from the Alexandria database"}, "ground_state": {"method": "r²SCAN", "program": "dft", "energy_above_hull_meV_per_atom": 74, "magnetic_order": "none"}, "notes_on_the_results": {"notes": ["By Löwdin's projections in the DFT code, Au's d orbitals hold 9.57 electrons, and dxy + dx²−y² − (dxz + dyz)/2 − dz² is −0.05, with z along the axis of Vzz. These counts move charge from anions to cations, so they compare only between sites with like neighbours, and to about 0.03 electron. A positive imbalance makes Vzz more positive, but uneven p orbitals, which aren't counted, often outweigh it.", "The gradient at Au is less sure than the known error says. Those of linear gold(I) were 11 to 38% too small, and those of square-planar gold(III) up to 1.9 mm/s off, most of all where the measured one is near zero.", "At Zr and Ge, a coarser mesh of k-points may change the gradient by up to a quarter, or by 0.04 × 10²¹ V/m² where it is small."]}, "run_times": {"this_property": ["r²SCAN single point with electric field gradients (10 atoms, 2,156 k-points): 85 s on 4 vCPUs (Intel Xeon).", "r²SCAN single point with electric field gradients on a coarser k-mesh as a check (10 atoms, 1,024 k-points): 29 s on 4 vCPUs (Intel Xeon).", "r²SCAN single point (10 atoms, 450 k-points): 26 s on 4 vCPUs (AMD EPYC).", "Together these used 9.3 vCPU-minutes."]}}